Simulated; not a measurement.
{"formula": "Y3InS6", "space_group": "Pnnm", "property": "Bader charges", "method": {"name": "r²SCAN, with Bader's analysis of the density", "program": "our DFT code", "known_error": "In our tests on over 100 crystals, our DFT code's and VASP's mean charges of an element differed by 0.01 e in the median, and by about 0.3 e at most, in perchlorates, where our DFT code's match a calculation with all the electrons."}, "notes": ["Sites are numbered by element in the order of the structure's list, and are given only where an element's atoms differ by 0.05 e or more.", "A Bader charge is not an oxidation state: in a salt it's usually smaller, and in an alloy it also counts how the atoms share the space.", "Our own script averages the atoms' charges, and gives any maximum of the density on a bond between two like atoms of a non-metal or metalloid to those atoms.", "The remaining notes are on the crystal's structure and ground state.", "The gap in r²SCAN is typically 20 to 30% too narrow, by our tests."], "values": {"mean_charges_e": {"Y": 2.03, "In": 1.44, "S": -1.26}, "charges_of_unlike_sites_e": {"S1": -1.17, "S2": -1.34, "S3": -1.32, "S4": -1.3, "S5": -1.22, "S6": -1.18}, "mean_basin_volumes_Å3": {"Y": 14.4, "In": 14.7, "S": 26.0}}, "structure": {"cell": {"a": 13.511, "b": 16.473, "c": 3.847}, "sites": [["Y", "4g", 0.2486, 0.1073, 0], ["Y", "4g", 0.3105, 0.8543, 0], ["Y", "4g", 0.4611, 0.2757, 0], ["In", "2a", 0, 0, 0], ["In", "2c", 0, 0.5, 0], ["S", "4g", 0.1116, 0.8824, 0], ["S", "4g", 0.1126, 0.2539, 0], ["S", "4g", 0.1821, 0.7129, 0], ["S", "4g", 0.1919, 0.4796, 0], ["S", "4g", 0.404, 0.5862, 0], ["S", "4g", 0.4805, 0.1047, 0]], "relaxed_in": "r²SCAN", "starting_structure": "a calculated one from the Materials Project"}, "ground_state": {"method": "r²SCAN", "program": "our DFT code", "energy_above_hull_meV_per_atom": 12, "magnetic_order": "none"}, "notes_on_the_results": {"notes": ["The remaining notes are on the crystal's structure and ground state.", "The crystal's relaxation began in space group P2_12_12 with 40 atoms in the primitive cell, and ended within 0.03 Å of the higher symmetry of space group Pnnm."]}, "run_times": {"this_property": ["Our DFT code, r²SCAN single point with Bader charges (40 atoms, 60 k-points): 40 s on 16 vCPUs (AMD EPYC)."]}}